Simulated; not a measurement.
{"formula": "C7H4AgNO2S2", "space_group": "P2_1/c", "property": "electric field gradients and quadrupole couplings", "method": {"name": "r²SCAN+rVV10", "program": "dft", "known_error": "In our tests on 74 crystals, 83 quadrupole couplings of various elements lay typically 10% from the measured ones, and within 25% four times in five, though small ones can be far off."}, "notes": ["The gradients are for atoms at rest. Vzz is the tensor's principal value of largest size. A coupling is the size of eQVzz/h, for the isotope's tabulated quadrupole moment Q (Stone, IAEA, INDC(NDS)-0833, 2021). A site's number counts its element's sites in the structure's order.", "Our tests had no ²H, and no ¹⁴N in a molecule. Where water or a CH₃, NH₃ or NH₄ group turns, a measured coupling is an average, and can be far smaller.", "The remaining notes are on the crystal's structure and ground state.", "r²SCAN+rVV10 puts Cu's and Ag's filled d levels too high, so such a compound's gap is typically 0.6 to 1.1 eV too narrow, and can close."], "structure": {"cell": {"a": 12.676, "b": 7.908, "c": 8.137, "beta": 99.71}, "sites": [["Ag", "4e", 0.0384, 0.1496, 0.0891], ["C", "4e", 0.1575, 0.672, 0.7528], ["C", "4e", 0.2458, 0.7475, 0.8712], ["C", "4e", 0.2715, 0.5831, 0.3986], ["C", "4e", 0.3108, 0.6232, 0.9567], ["C", "4e", 0.3631, 0.5434, 0.512], ["C", "4e", 0.4026, 0.6597, 0.0679], ["C", "4e", 0.4279, 0.6699, 0.5949], ["O", "4e", 0.2078, 0.1589, 0.5137], ["O", "4e", 0.3333, 0.1717, 0.3152], ["N", "4e", 0.1603, 0.5052, 0.7443], ["H", "4e", 0.2227, 0.4847, 0.3311], ["H", "4e", 0.3836, 0.088, 0.0357], ["H", "4e", 0.4539, 0.5617, 0.1308], ["H", "4e", 0.5003, 0.6374, 0.6799], ["S", "4e", 0.0609, 0.7024, 0.1452], ["S", "4e", 0.2575, 0.0748, 0.3893]], "relaxed_in": "r²SCAN+rVV10", "starting_structure": "a measured one from the Crystallography Open Database"}, "values": {"sites": {"Ag": {"Vzz_1e21_V_per_m2": -15.9, "asymmetry": 0.75}, "C1": {"Vzz_1e21_V_per_m2": 3.13, "asymmetry": 0.34}, "C2": {"Vzz_1e21_V_per_m2": 2.15, "asymmetry": 0.69}, "C3": {"Vzz_1e21_V_per_m2": 3.35, "asymmetry": 0.18}, "C4": {"Vzz_1e21_V_per_m2": -2.14, "asymmetry": 0.21}, "C5": {"Vzz_1e21_V_per_m2": 3.5, "asymmetry": 0.13}, "C6": {"Vzz_1e21_V_per_m2": 2.89, "asymmetry": 0.18}, "C7": {"Vzz_1e21_V_per_m2": 3.25, "asymmetry": 0.1}, "O1": {"Vzz_1e21_V_per_m2": 12.0, "asymmetry": 0.09, "isotope": "17O", "quadrupole_coupling_size_MHz": 7.42, "highest_NQR_line_MHz": 2.22}, "O2": {"Vzz_1e21_V_per_m2": 11.7, "asymmetry": 0.08, "isotope": "17O", "quadrupole_coupling_size_MHz": 7.23, "highest_NQR_line_MHz": 2.17}, "N": {"Vzz_1e21_V_per_m2": 5.51, "asymmetry": 0.06, "Vzz_axis": "at 46° to its shortest bond (to C)", "isotope": "14N", "quadrupole_coupling_size_MHz": 2.72, "highest_NQR_line_MHz": 2.08}, "H1": {"Vzz_1e21_V_per_m2": 2.82, "asymmetry": 0.05, "isotope": "2H", "quadrupole_coupling_size_MHz": 0.195, "highest_NQR_line_MHz": 0.149}, "H2": {"Vzz_1e21_V_per_m2": 2.88, "asymmetry": 0.06, "isotope": "2H", "quadrupole_coupling_size_MHz": 0.199, "highest_NQR_line_MHz": 0.152}, "H3": {"Vzz_1e21_V_per_m2": 2.9, "asymmetry": 0.05, "isotope": "2H", "quadrupole_coupling_size_MHz": 0.201, "highest_NQR_line_MHz": 0.153}, "H4": {"Vzz_1e21_V_per_m2": 2.89, "asymmetry": 0.05, "isotope": "2H", "quadrupole_coupling_size_MHz": 0.2, "highest_NQR_line_MHz": 0.152}, "S1": {"Vzz_1e21_V_per_m2": 16.3, "asymmetry": 0.72, "isotope": "33S", "quadrupole_coupling_size_MHz": 27.3, "highest_NQR_line_MHz": 14.8}, "S2": {"Vzz_1e21_V_per_m2": 3.51, "asymmetry": 0.14, "isotope": "33S", "quadrupole_coupling_size_MHz": 5.89, "highest_NQR_line_MHz": 2.95}}}, "ground_state": {"method": "r²SCAN+rVV10", "program": "dft", "energy_above_hull_meV_per_atom": 299, "magnetic_order": "none"}, "notes_on_the_results": {"notes": ["Among the atoms of N, Vzz lies along 2 different directions.", "By Löwdin's projections, N's p orbital along the axis of Vzz holds 1.17 electrons, and the two across it 1.47 each on average. These counts move charge from anions to cations, so they compare only between sites with like neighbours, and to about 0.03 electron. In our tests such counts followed large changes of a gradient, but not always those of about 10%.", "The remaining notes are on the crystal's structure and ground state.", "Its volume ends 5% smaller than in the measured structure from which it began. The calculation leaves out thermal and zero-point expansion."]}, "run_times": {"this_property": ["r²SCAN+rVV10 single point with electric field gradients (68 atoms, 48 k-points): 33 s on 16 vCPUs (AMD EPYC).", "r²SCAN+rVV10 single point (68 atoms, 48 k-points): 35 s on 16 vCPUs (AMD EPYC).", "Together these used 18 vCPU-minutes."]}}